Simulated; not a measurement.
{"formula": "Pd6AgAu5", "space_group": "Cmmm", "property": "orbital make-up of the electronic states", "method": {"name": "r²SCAN, with Löwdin's projections of the states", "program": "our DFT code", "known_error": "In our tests on 61 crystals, our DFT code and VASP agreed within 0.05 eV on a centre and 1 point on a share nine times in ten, but another choice of orbitals often changes a share by 10 to 60% of itself, and typically moves a centre by 0.1 eV, or by 0.3 for an early metal's d and 0.7 for a metal's p."}, "notes": ["Our DFT code projects the states on free atoms' orbitals, made orthogonal by Löwdin's method, and our own script averages over energy, so counts and shares are approximate.", "A shell's centre is the mean energy of the middle 80% of its filled states, over all its element's atoms, and its marks are the means around their 10% and 90% points. Its count includes its share of the bonds, so a formally empty shell has one too.", "Energies are from the Fermi level, and states are counted down to −12 eV. A shell may have gaps between its marks, so its centre is a mean and needn't be a level. Weight in a distant band can pull a mark far out, and the centre too.", "Densities of states are of both spins, and are converged to about 5%, except beside narrow peaks and in dips. Those at the Fermi level are averaged over about 0.1 eV, so beside a steep edge they take in its tail.", "The rest of the states lies in shells that aren't named, such as most elements' outer s, or in no orbital, as between the atoms. Most metals' empty p shells aren't projected on, so their neighbours' counts and shares take in part of that weight.", "These states are calculated without spin–orbit coupling, which would split Au 5d."], "caution": "The crystal's structure or ground state is in some doubt; see the notes after the results.", "values": {"filled_shells": {"Pd 4d": {"electrons_per_atom": 9.4, "centre_eV": -1.92, "lower_mark_eV": -4.7, "upper_mark_eV": -0.5}, "Ag 4d": {"electrons_per_atom": 9.8, "centre_eV": -3.9, "lower_mark_eV": -5.1, "upper_mark_eV": -1.7}, "Au 5d": {"electrons_per_atom": 9.7, "centre_eV": -3.68, "lower_mark_eV": -5.2, "upper_mark_eV": -1.2}}, "states_at_the_fermi_level_per_eV_per_atom": 0.58, "mean_states_per_eV_per_atom_in_ranges_from_the_fermi_level": {"−1.5 to 0 eV": 1.94, "−0.3 to 0 eV": 1.05, "0 to 0.3 eV": 0.31, "0 to 1.5 eV": 0.25}, "shares_at_the_fermi_level_percent": {"Pd 4d": 60, "Au 5d": 25, "Ag 4d": 2, "the rest": 13}, "states_at_the_fermi_level_per_eV_per_atom_of_its_element": {"Pd 4d": 0.71, "Ag 4d": 0.12, "Au 5d": 0.34}}, "structure": {"cell": {"a": 4.485, "b": 13.455, "c": 6.471}, "sites": [["Pd", "4k", 0, 0, 0.2502], ["Pd", "8n", 0, 0.3324, 0.2502], ["Ag", "2b", 0.5, 0, 0], ["Au", "2c", 0.5, 0, 0.5], ["Au", "4i", 0, 0.1657, 0], ["Au", "4j", 0, 0.1655, 0.5]], "relaxed_in": "r²SCAN", "starting_structure": "a calculated one from the Alexandria database"}, "ground_state": {"method": "r²SCAN", "program": "our DFT code", "energy_above_hull_meV_per_atom": 28, "magnetic_order": "none"}, "notes_on_the_results": {"notes": ["Within 1.5 eV of the Fermi level the density of states, per eV and atom and averaged over about 0.1 eV, is highest (2.99) at the lower end of that range. Within 1.5 eV of the Fermi level it is lowest (0.19) at +0.45 eV.", "The remaining notes are on the crystal's structure and ground state.", "Started from a learned potential's guess instead, DFT relaxes the crystal into another form, with space group Cmmm and 16.13 Å³ per atom, which is 13 meV per atom lower.", "Another structure of this formula, one from Alexandria in space group P2/m, lies 15 meV per atom below the crystal."]}, "run_times": {"this_property": ["Our DFT code, r²SCAN single point with density of states (12 atoms, 384 k-points, 2,560-point k-mesh for the density of states): 49 s on 16 vCPUs (AMD EPYC)."]}}